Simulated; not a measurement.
{"formula": "Zn5Ge", "space_group": "Cmmm", "property": "optical response and colour of a metal", "method": {"name": "r²SCAN", "program": "dft", "known_error": "In our tests on 21 metals, its reflectance near 633 nm missed the measured one by 4 percentage points in the median, but by 19 to 28 in copper, TiN and AuAl₂, and in an earlier test by 38 in VN."}, "notes": ["The spectrum is that of independent particles, without local fields or spin–orbit coupling. The free electrons' damping isn't calculated, but taken as 0.1 eV. The transitions between bands are smeared by 0.1 eV, and their lifetimes, which would smooth peaks and dips, are left out.", "A reflectance is a flat surface's at normal incidence, and the colour is that of its mirror reflection in daylight. They and ε are means over polarisations. The film is free-standing and has that mean ε, and the sunlight is AM1.5G. The sphere is far smaller than the wavelength, and a value for a range is a mean over photon energy.", "The lowest plasmon is taken as the first energy at which ε₁ rises through zero with an ε₂ under 2, or under 5 if that zero is sharp. The strongest peak of energy loss can lie far higher. Over 8 eV ε₁ often grazes zero, so the plasmon can be many eV wide, and another zero could have counted. Its energy hasn't been tested against measurement."], "structure": {"cell": {"a": 3.918, "b": 11.859, "c": 3.916}, "sites": [["Zn", "2a", 0, 0, 0], ["Zn", "4i", 0, 0.3285, 0], ["Zn", "4j", 0, 0.1714, 0.5], ["Ge", "2c", 0.5, 0, 0.5]], "relaxed_in": "r²SCAN", "starting_structure": "a calculated one from the Alexandria database"}, "values": {"unscreened_plasma_energy_of_free_electrons_eV": 9.98, "least_unscreened_plasma_energy_over_polarisations_eV": 9.82, "polarisation_of_plasmon_and_onset": "none, as they are those of the mean ε", "lowest_plasmon_eV": 13.38, "interband_onset_eV": null, "reflectance_percent": {"450 nm": 86, "550 nm": 84, "633 nm": 84, "650 nm": 84}, "permittivity_at_633_nm": {"ε1": -38, "ε2": 27}, "interband_ε2": {"0.5 eV": 131, "0.75 eV": 74, "1 eV": 56, "1.25 eV": 45, "1.5 eV": 34, "2 eV": 25, "3 eV": 8.3, "5 eV": 2.0}, "plasmonic_quality_−ε1/ε2_at_633_nm": 1.4, "colour_CIELAB": {"L*": 93, "a*": 0, "b*": -1, "C*": 1}, "sunlight_absorbed_by_an_opaque_piece_percent": 13, "daylight_through_a_10_nm_film_percent": 10, "width_of_hyperbolic_range_eV": 0.0, "absorption_of_a_small_sphere_in_water_um2_per_um3": {"400 to 700 nm": 4.6, "700 to 1350 nm": 1.2}, "mean_interband_ε2_from_800_to_2500_nm": 63}, "ground_state": {"method": "r²SCAN", "program": "dft", "energy_above_hull_meV_per_atom": 130, "magnetic_order": "none"}, "notes_on_the_results": {"notes": ["The free electrons' plasma energy is 9.98 eV (10.0 along a, 9.8 along b and 10.1 along c). With the transitions between bands, the lowest plasmon lies at 13.38 eV, where the mean ε₁ rises through zero and ε₂, with the free electrons' part, is 0.65.", "The mean ε₂ of the transitions between bands is already over 1 at 0.3 eV, the lowest energy that is looked at, so no onset is given. A clear window, in which it stays under 1 just above the plasmon, is looked for only where the plasmon lies under 5 eV.", "At 633 nm, depending on the polarisation, it reflects 82% along a, 87% along b and 83% along c, a contrast of 5 points.", "The absorption of a small sphere of it in water has no strong, clear peak between 0.5 and 5 eV, but rises to 50 μm² per μm³ by 5 eV. The sphere's plasmon needs ε₁ near −3.5 and a small ε₂."]}, "run_times": {"this_property": ["r²SCAN single point with independent-particle optics (6 atoms, 648 k-points, 324-point k-mesh for the optics, 69 bands, k·p interpolation between the k-points): 62 s on 4 vCPUs (Intel Xeon)."]}}